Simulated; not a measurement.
{"formula": "BaCu2O2", "space_group": "I4_1/amd", "property": "point defect", "of": {"defect": "K on Ba's site"}, "method": {"name": "HSE06 supercell at one k-point, with the atoms held where r²SCAN left them after a search in PBEsol, and corrected for its size", "program": "VASP 6.6.1, with our DFT code for the band gap and the permittivities, and pydefect 0.10.1 for the correction", "known_error": "Only two deep acceptors' levels were checked, which were 0.06 and 0.13 eV deeper than measured."}, "notes": ["Charges from +1 to −1 were calculated, in a supercell of 50 atoms whose images lie 10.0 Å apart. There, at one mean-value k-point, away from Γ, VASP relaxed six defect structures with PBEsol, and then, with r²SCAN, the best at each charge that the defect held. A relaxation stops, often at its first step in the second functional, once it is predicted to gain under 4 meV more in the first or 8 meV in the second, and that gain is counted. One that runs out of steps may have up to 50 meV left. The size correction (after Kumagai and Oba) uses a static permittivity of 11.0 to 16.5 by axis.", "Only the nearest neighbours are listed, so longer bonds may be left out.", "The remaining notes are on the crystal's structure and ground state.", "r²SCAN puts Cu's and Ag's filled d levels too high, so such a compound's gap is typically 0.8 to 1.5 eV too narrow, and can close."], "caution": "Some of these results are doubtful; see the notes after them.", "structure": {"origin_choice": 2, "cell": {"a": 5.729, "c": 10.033}, "sites": [["Ba", "4a", 0, 0.75, 0.125], ["Cu", "8d", 0, 0, 0.5], ["O", "8e", 0, 0.25, 0.1372]], "relaxed_in": "r²SCAN", "starting_structure": "a measured one from the Crystallography Open Database"}, "values": {"host_band_gap_eV": 2.58, "stable_charges": [0, -1], "transition_levels": [{"charges": "0/-1", "above_valence_band_eV": 0.07, "below_conduction_band_eV": 2.52, "kind": "shallow acceptor"}]}, "ground_state": {"method": "r²SCAN", "program": "our DFT code", "energy_above_hull_meV_per_atom": 0, "magnetic_order": "none"}, "notes_on_the_results": {"notes": ["VASP then ran HSE06 on two of the defect's structures and on the perfect cell, with the atoms held. Those are the states that were stable in r²SCAN or might become so, and the hybrid hasn't tested any other charge. The valence-band top is the perfect cell's highest level, moved by r²SCAN's step from its k-point to the true top, and the gap of 2.6 eV is HSE06's by our DFT code.", "As the Fermi level rises through the gap, the defect's charge goes from 0 to −1. (0/−1) is shallow: no deeper state of its hole was found, and a hydrogen-like model with a calculated band mass of 1 free-electron masses binds it by roughly 0.068 eV. No positive state was found to be stable in the gap.", "Counting from the valence-band top, the study from r²SCAN's energies, in the same gap, has (0/−1) shallow, about 0.068 eV from the valence-band top by a hydrogen-like model.", "At a charge of −1, it has 6 O at 2.70 to 3.03 Å, where Ba had 6 O at 2.63 to 2.87 Å.", "In HSE06 some of the charge is in a band at a charge of 0, so that state is left out.", "These further numbers aren't settled. A state at a charge of 0 isn't counted, since some of the charge is in a band. If it is counted, then by HSE06's own states, at 0 and −1, (0/−1) lies 0.18 eV above the valence-band top. The energy of so spread a hole depends on the cell. At its one k-point, the perfect crystal's highest filled level lies 0.10 eV below the valence-band top, and the hole gains up to 0.16 eV by exchange with itself.", "A shallow level's depth isn't the hybrid's own, since the model takes its mass and permittivity from the study in r²SCAN. HSE06 often makes so wide a gap too narrow, by a few tenths of an eV or, in the widest, by over 2 eV, so levels may lie further from one edge or both than is given, and one just inside the true gap may be missed."]}, "run_times": {"this_property": ["Our DFT code, r²SCAN single point (10 atoms, 75 k-points): 9 s on 4 vCPUs (Intel Xeon Platinum 8259CL).", "Our DFT code, HSE06 single point (10 atoms, 75 k-points): 19 s on 16 vCPUs (AMD EPYC).", "Our DFT code, r²SCAN single point with band energies (10 atoms, 5×5×5 k-mesh, bands at 4 k-points): 8 s on 4 vCPUs (AMD EPYC).", "Our DFT code, r²SCAN DFPT Γ-point phonons, permittivity and Born charges with their ground state (10 atoms, 5×5×5 k-mesh, 5×5×5 k-mesh for the density and further k-points of its own for the field's response): 31 s on 16 vCPUs (AMD EPYC).", "pydefect, finite-size charge corrections, 9 runs: 2 to 3 s each on 4 vCPUs (AMD EPYC), summing to 19 s.", "Its runs, timed or not, include those on the perfect crystal, and the semilocal search for the defect's structures."]}}